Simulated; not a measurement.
{"material": "amorphous Zr₆₃B₂₄Al₁₃", "family": "amorphous metals", "design": {"base": "Zr", "second": "Al", "second_percent": 13, "third": "B", "third_percent": 24, "fourth": null, "fourth_percent": 0}, "nominal_atomic_percent": {"Al": 13.0, "B": 24.0, "Zr": 63.0}, "method": "The learned potential PET-MAD-S 1.6 cooled 6 melts of about 100 atoms (starting temperature 3500 to 4000 K) at 97 to 110 K/ps, with its pressure corrected to DFT's, to 45% of their starting temperature, and then to 300 K in a few ps. r²SCAN then relaxed each glass's atoms and volume at 0 K. So fast a quench leaves more disorder than a real glass has, and the composition may really crystallise or unmix. VASP then calculated the cells in r²SCAN at one k-point, without spin. A cell counts as relaxed if no force is over 0.15 eV/Å. A learned potential proposes how the ions follow a strain, and directions in which it slides are pinned. That can leave one cell's modulus a fifth too high. The moduli are Voigt's averages, an upper bound. Neighbours are counted within the mean of their solid-angle shells (but within 0.4 Å of the sum of their covalent radii for a pair of B or P with B, Si, P or Ge), and their means are over the atoms. The mean bond length averages each kind of bond's median. In the list of neighbours alone, the pairs of Zr with any metal are instead counted up to the first minimum in each pair's radial distribution function, pooled over our metallic glasses: 3.84 Å for Al–Zr and 4.18 Å for Zr–Zr. Those minima are broad, and cutoffs that were 0.1 Å shorter would lower the count around Zr by 2%. The longest of those pairs needn't touch. The solid-angle shells leave out a large atom's furthest neighbours, so the mean coordination number is under this list's average of 12.9, and the mean bond length is shorter than it would be over this list's pairs. Counts up to those minima weren't in the check against measurements. The formation energy is from the elements' crystals and molecules, whose runs had their own cutoff and k-meshes, with no correction.", "check_against_measurements": {"summary": "Against measurements on amorphous metals, this method's mean error, and its root-mean-square error in a change, were: density 3% high and 9% (31 cases); Young's modulus 9% low and 17% (58 cases, and 2 with no value). Over amorphous materials of all sorts, they were 1% high and 2% for 50 bond lengths, and 1% high and 13% for 53 coordination numbers. No formation energy or thermal conductivity was compared. Magnetisations were compared almost only for alloys rich in Fe, Co and Ni. The spins start parallel, so a dilute alloy can keep a moment here and really be no ferromagnet, as Co₄₅Y₅₅ did, with 0.12 T.", "properties": {"density": {"bar": "missed, with an error in a change of 9%, against a bar of 5.5% and 80% for predicting no change", "least_change_taken_as_resolved": "10%"}, "Young's modulus": {"bar": "missed, with an error in a change of 17% (20% among films), against a bar of 11% and 81% for predicting no change", "least_change_taken_as_resolved": "22%"}}}, "density_g_per_cm3": {"mean": 5.805, "standard_error": 0.015, "cells": 6}, "youngs_modulus_gpa": null, "mean_coordination": {"mean": 11.543, "standard_error": 0.063, "cells": 6}, "mean_bond_length_angstrom": {"mean": 2.93, "standard_error": 0.005, "cells": 6}, "formation_energy_ev_per_atom": {"mean": -0.255, "standard_error": 0.006, "cells": 6}, "reuss_lower_bound_on_youngs_modulus_gpa": null, "neighbours": {"Al": {"Al": {"number": 1.051, "median_distance_angstrom": 2.821}, "B": {"number": 0.987, "median_distance_angstrom": 2.384}, "Zr": {"number": 9.192, "median_distance_angstrom": 2.994}}, "B": {"Al": {"number": 0.535, "median_distance_angstrom": 2.384}, "B": {"number": 1.014, "median_distance_angstrom": 1.735}, "Zr": {"number": 6.785, "median_distance_angstrom": 2.551}}, "Zr": {"Al": {"number": 1.897, "median_distance_angstrom": 2.994}, "B": {"number": 2.585, "median_distance_angstrom": 2.551}, "Zr": {"number": 10.444, "median_distance_angstrom": 3.294}}}, "notes_on_the_results": {"why_null": "Values of youngs_modulus_gpa and reuss_lower_bound_on_youngs_modulus_gpa that aren't known to be sound are left out."}, "run_times": ["melt and quench on the learned potential PET-MAD-S 1.6 (with VASP's single points, to correct its pressure), 6 runs (97 to 103 atoms): 6,465 to 7,289 s each on 4 vCPUs (AMD EPYC).", "r²SCAN relaxation in VASP, 6 runs (97 to 103 atoms): 2,088 to 28,748 s each on 16 vCPUs (AMD EPYC, Intel Xeon).", "r²SCAN elastic constants in VASP, 6 runs (97 to 103 atoms): 1,593 to 2,932 s each on 16 vCPUs (AMD EPYC, Intel Xeon)."]}